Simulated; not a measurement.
{"formula": "Cs2SrZn2S4", "space_group": "C2/m", "property": "spin–orbit splittings at the band edges", "method": {"name": "r²SCAN with spin–orbit coupling", "program": "dft", "known_error": "In our tests on 11 semiconductors with no atom heavier than tellurium, r²SCAN's split-off energies were typically 5% under the measured ones (in Carrier and Wei, arXiv:cond-mat/0403409), while its gaps are usually too narrow, and its spin splittings have had only one test against measurement (Sakano et al., arXiv:1205.3005)."}, "notes": ["The bands, and so the gap, were made self-consistent with spin–orbit coupling, with no atom moved.", "The crystal has an inversion, which with time reversal keeps every level twofold, so no band's spins are split.", "The remaining notes are on the crystal's structure and ground state.", "The gap in r²SCAN+rVV10 is typically 20 to 30% too narrow, by our tests."], "structure": {"cell": {"a": 15.787, "b": 4.088, "c": 8.125, "beta": 109.64}, "sites": [["Cs", "4i", 0.1311, 0, 0.5403], ["Sr", "2a", 0, 0, 0], ["Zn", "4i", 0.3279, 0, 0.0321], ["S", "4i", 0.2053, 0, 0.145], ["S", "4i", 0.4689, 0, 0.2315]], "relaxed_in": "r²SCAN+rVV10", "starting_structure": "a calculated one from the Alexandria database"}, "values": {"r²SCAN_gap_without_the_coupling_eV": 2.93, "r²SCAN_gap_with_the_coupling_eV": 2.92, "valence_top_at": "Γ", "conduction_bottom_at": "Γ", "valence_spin_splitting_meV": 0, "valence_spin_splitting_coefficient_α_eV_Å": 0, "conduction_spin_splitting_meV": 0, "conduction_spin_splitting_coefficient_α_eV_Å": 0}, "ground_state": {"method": "r²SCAN+rVV10", "program": "dft", "energy_above_hull_meV_per_atom": 16, "magnetic_order": "none"}, "notes_on_the_results": {"notes": ["Without the coupling, neither edge is a threefold level that lies clear of the other bands, so no split-off energy is given."]}, "run_times": {"this_property": ["r²SCAN single point, 2 runs (9 atoms): 9 s (36 k-points) and 19 s (160 k-points) on 4 vCPUs (Intel Xeon).", "r²SCAN single point with band energies, 2 runs (9 atoms, 36 k-points): 8 s (bands at 5 k-points) and 32 s (bands at 85 k-points) on 4 vCPUs (Intel Xeon).", "r²SCAN+SOC single point with band energies (9 atoms, 36 k-points, with a search for the band edges over many further k-points): 17 s on 16 vCPUs (Intel Xeon).", "Together these used 9.1 vCPU-minutes."]}}